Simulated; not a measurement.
{"formula": "BeBrF", "space_group": "P2_1/c", "property": "spin–orbit splittings at the band edges", "method": {"name": "r²SCAN with spin–orbit coupling", "program": "dft", "known_error": "In our tests on 11 semiconductors with no atom heavier than tellurium, r²SCAN's split-off energies were typically 5% under the measured ones (in Carrier and Wei, arXiv:cond-mat/0403409), while its gaps are usually too narrow, and its spin splittings have had only one test against measurement (Sakano et al., arXiv:1205.3005)."}, "notes": ["The bands, and so the gap, were made self-consistent with spin–orbit coupling, with no atom moved.", "The crystal has an inversion, which with time reversal keeps every level twofold, so no band's spins are split.", "Coordinates of k are in the reciprocal axes of the conventional cell.", "The remaining notes are on the crystal's structure and ground state.", "The gap of a halide in r²SCAN+rVV10 is typically 25 to 35% too narrow, by our tests."], "values": {"r²SCAN_gap_without_the_coupling_eV": 6.24, "r²SCAN_gap_with_the_coupling_eV": 6.2, "valence_top_at": "near k = (0.25, 0, −0.04)", "conduction_bottom_at": "Γ", "valence_spin_splitting_meV": 0, "valence_spin_splitting_coefficient_α_eV_Å": 0, "conduction_spin_splitting_meV": 0, "conduction_spin_splitting_coefficient_α_eV_Å": 0}, "structure": {"cell": {"a": 7.114, "b": 4.713, "c": 6.98, "beta": 103.96}, "sites": [["Be", "4e", 0.1241, 0.1687, 0.2812], ["Br", "4e", 0.3108, 0.2573, 0.0781], ["F", "4e", 0.0568, 0.6421, 0.7604]], "relaxed_in": "r²SCAN+rVV10", "starting_structure": "a calculated one from the Alexandria database"}, "ground_state": {"method": "r²SCAN+rVV10", "program": "dft", "energy_above_hull_meV_per_atom": 14, "magnetic_order": "none"}, "notes_on_the_results": {"notes": ["Without the coupling, neither edge is a threefold level that lies clear of the other bands, so no split-off energy is given."]}, "run_times": {"this_property": ["r²SCAN single point, 2 runs (12 atoms): 6 s (50 k-points) and 12 s (168 k-points) on 4 vCPUs (Intel Xeon).", "r²SCAN single point with band energies (12 atoms, 50 k-points, bands at 99 k-points): 9 s on 16 vCPUs (Intel Xeon).", "r²SCAN single point with band energies (12 atoms, 50 k-points, bands at 21 k-points): 8 s on 4 vCPUs (AMD EPYC).", "r²SCAN+SOC single point with band energies (12 atoms, 50 k-points, with a search for the band edges over many further k-points): 7 s on 16 vCPUs (AMD EPYC).", "Together these used 6.0 vCPU-minutes."]}}